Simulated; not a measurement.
{"formula": "(NO2)AsF6", "space_group": "C2/m", "property": "band gap under pressure", "method": {"name": "r²SCAN+rVV10, from cells of slightly less and more volume with the shape and atoms relaxed, at 0 K", "program": "dft", "known_error": "In our tests of r²SCAN on nine mostly stiff crystals without moments, the gap's dE/d ln V was on average 1.0 eV from the measured one and its dE/dP 7 meV per GPa, though a soft crystal's error per GPa can be many times that."}, "notes": ["The remaining notes are on the crystal's structure and ground state.", "In a crystal of molecules, the gap in r²SCAN+rVV10 was typically 35 to 45% narrower than by G₀W₀ in our tests."], "caution": "Some of these results are doubtful; see the notes after them.", "values": {"gap_slope_with_pressure_meV_per_GPa": null, "gap_slope_with_log_volume_eV": null, "least_direct_gap_slope_with_log_volume_eV": null, "hydrostatic_bulk_modulus_GPa": null}, "structure": {"cell": {"a": 6.436, "b": 7.062, "c": 5.337, "beta": 98.92}, "sites": [["As", "2a", 0, 0, 0], ["N", "2d", 0, 0.5, 0.5], ["O", "4i", 0.3421, 0, 0.5614], ["F", "4i", 0.2733, 0, 0.0439], ["F", "8j", -0.005, 0.1729, 0.7668]], "relaxed_in": "r²SCAN+rVV10", "starting_structure": "a calculated one from the Materials Project"}, "ground_state": {"method": "r²SCAN+rVV10", "program": "dft", "energy_above_hull_meV_per_atom": 0, "band_gap_eV": 4.16, "magnetic_order": "none"}, "notes_on_the_results": {"notes": ["Under pressure the cell's shape doesn't follow smoothly, so the numbers that follow may be far off, and don't count as results. With 2% less and more volume (steps of 0.02 in ln V), and the shape and atoms relaxed, the pressure changes by +0.13 and −0.48 GPa, which is a bulk modulus of 15.2 GPa. Each 1% of volume changes a by 0.18%, b by 0.90% and c by 0.16%, and the angles too. The r²SCAN+rVV10 gap changes by +8 meV when squeezed and by +7 meV when stretched. Those make no single slope. The squeezed side alone gives a dE/d ln V of −0.41 eV and the stretched side 0.33, and neither counts as a result. The least direct gap changes by +26 meV when squeezed and by −14 meV when stretched. Those make no single slope. The squeezed side alone gives a dE/d ln V of −1.28 eV and the stretched side −0.72, and neither counts as a result.", "Its elastic constants didn't settle whether the structure is mechanically stable, and these results are for it with its symmetry kept.", "The remaining notes are on the crystal's structure and ground state.", "The crystal's relaxation moved far from the starting structure."]}, "run_times": {"this_property": ["r²SCAN+rVV10 relaxation in a fixed cell, 9 runs (10 atoms, 360 k-points): from 8 s (1 step) to 32 s (4 steps) on 16 vCPUs, summing to 2.1 min.", "r²SCAN+rVV10 single point with band energies, 3 runs (10 atoms): from 13 s (75 k-points, bands at 72 k-points) to 14 s (96 k-points, bands at 75 k-points) on 4 vCPUs (Intel Xeon), summing to 40 s.", "Together these used 36 vCPU-minutes."]}}